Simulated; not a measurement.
{"formula": "C6H15NO8", "space_group": "P2_1", "property": "infrared spectrum", "method": {"name": "r²SCAN+rVV10, from the harmonic vibrations at Γ and the Born charges, with the response to a field in r²SCAN", "program": "dft", "known_error": "In our tests of r²SCAN on 200 measured infrared and Raman lines of 41 crystals, half of the frequencies were within 1.6% and nine in ten within 7%, soft ones worst, but no intensity was compared with a measurement."}, "notes": ["By symmetry, the optical modes are 89A + 88B, seen in both Raman and infrared spectra.", "Only a few kinds of bond are examined in naming a mode's motion, so it may also stretch others.", "The lines are at their harmonic, transverse frequencies. Stability away from Γ wasn't calculated. Intensities are areas, averaged over directions and for a mole of the formula as it's written. A relative one has the largest as 100. Brackets give the direction of the field that is absorbed. Only the main shares of the kinetic energy are given.", "The remaining notes are on the crystal's structure and ground state.", "The gap in r²SCAN+rVV10 is typically 20 to 30% too narrow, by our tests."], "caution": "Some of these results are doubtful; see the notes after them.", "structure": {"cell": {"a": 7.382, "b": 7.473, "c": 8.617, "beta": 92.51}, "sites": [["C", "2a", 0.1552, 0, 0.3379], ["C", "2a", 0.2048, 0.1892, 0.2868], ["C", "2a", 0.2917, 0.71, 0.4223], ["C", "2a", 0.2959, 0.6433, 0.9377], ["C", "2a", 0.334, 0.9024, 0.3793], ["C", "2a", 0.3259, 0.8352, 0.8891], ["H", "2a", 0.0552, 0.3545, 0.7391], ["H", "2a", 0.0133, 0.6359, 0.9548], ["H", "2a", 0.0755, 0.0111, 0.4417], ["H", "2a", 0.1252, 0.7165, 0.1127], ["H", "2a", 0.1277, 0.4953, 0.0768], ["H", "2a", 0.1889, 0.8223, 0.6884], ["H", "2a", 0.2457, 0.2467, 0.582], ["H", "2a", 0.2243, 0.116, 0.7263], ["H", "2a", 0.2849, 0.5557, 0.837], ["H", "2a", 0.3145, 0.4579, 0.3576], ["H", "2a", 0.3257, 0.9233, 0.9901], ["H", "2a", 0.3964, 0.9658, 0.4838], ["H", "2a", 0.4107, 0.6004, 0.0122], ["H", "2a", 0.4601, 0.8414, 0.8395], ["H", "2a", 0.4488, 0.3438, 0.7339], ["O", "2a", 0.0552, 0.9098, 0.2187], ["O", "2a", 0.1746, 0.2408, 0.1516], ["O", "2a", 0.189, 0.9002, 0.7809], ["O", "2a", 0.2081, 0.6739, 0.539], ["O", "2a", 0.2355, 0.2433, 0.6962], ["O", "2a", 0.2807, 0.283, 0.3958], ["O", "2a", 0.3485, 0.5922, 0.3251], ["O", "2a", 0.442, 0.9179, 0.2506], ["N", "2a", 0.1291, 0.6203, 0.0266]], "relaxed_in": "r²SCAN+rVV10", "starting_structure": "a measured one from the Crystallography Open Database"}, "values": {"infrared_active_lines": 177, "strongest_line_cm-1": 1947, "its_intensity_km_per_mol": 3551, "total_intensity_km_per_mol": 25766, "highest_polar_longitudinal_frequency_cm-1": 3433, "lines": [{"frequency_cm-1": 53, "symmetry": "A (∥ b)", "relative_intensity": 0, "raman_active": true, "kinetic_energy": "O 53%, C 35%"}, {"frequency_cm-1": 60, "symmetry": "B (⊥ b)", "relative_intensity": 0, "raman_active": true, "kinetic_energy": "O 70%, C 24%"}, {"frequency_cm-1": 72, "symmetry": "A (∥ b)", "relative_intensity": 0, "raman_active": true, "kinetic_energy": "O 59%, C 25%"}, {"frequency_cm-1": 75, "symmetry": "B (⊥ b)", "relative_intensity": 0, "raman_active": true, "kinetic_energy": "O 50%, C 38%"}, {"frequency_cm-1": 76, "symmetry": "A (∥ b)", "relative_intensity": 0, "raman_active": true, "kinetic_energy": "O 60%, C 24%"}, {"frequency_cm-1": 80, "symmetry": "B (⊥ b)", "relative_intensity": 0, "raman_active": true, "kinetic_energy": "O 53%, C 32%"}, {"frequency_cm-1": 88, "symmetry": "A (∥ b)", "relative_intensity": 0, "raman_active": true, "kinetic_energy": "O 44%, C 42%"}, {"frequency_cm-1": 98, "symmetry": "A (∥ b)", "relative_intensity": 0, "raman_active": true, "kinetic_energy": "O 82%"}, {"frequency_cm-1": 102, "symmetry": "B (⊥ b)", "relative_intensity": 0, "raman_active": true, "kinetic_energy": "O 63%, C 21%"}, {"frequency_cm-1": 106, "symmetry": "A (∥ b)", "relative_intensity": 0, "raman_active": true, "kinetic_energy": "O 68%, C 19%"}, {"frequency_cm-1": 109, "symmetry": "B (⊥ b)", "relative_intensity": 0, "raman_active": true, "kinetic_energy": "O 67%, C 20%"}, {"frequency_cm-1": 110, "symmetry": "A (∥ b)", "relative_intensity": 0, "raman_active": true, "kinetic_energy": "O 61%, C 21%"}, {"frequency_cm-1": 118, "symmetry": "B (⊥ b)", "relative_intensity": 0, "raman_active": true, "kinetic_energy": "O 61%, C 21%"}, {"frequency_cm-1": 124, "symmetry": "B (⊥ b)", "relative_intensity": 0, "raman_active": true, "kinetic_energy": "O 71%, C 15%"}, {"frequency_cm-1": 127, "symmetry": "A (∥ b)", "relative_intensity": 0, "raman_active": true, "kinetic_energy": "O 55%, C 28%"}, {"frequency_cm-1": 130, "symmetry": "B (⊥ b)", "relative_intensity": 0, "raman_active": true, "kinetic_energy": "O 46%, C 37%"}, {"frequency_cm-1": 132, "symmetry": "A (∥ b)", "relative_intensity": 0, "raman_active": true, "kinetic_energy": "O 73%, C 15%"}, {"frequency_cm-1": 134, "symmetry": "B (⊥ b)", "relative_intensity": 0, "raman_active": true, "kinetic_energy": "O 69%"}, {"frequency_cm-1": 138, "symmetry": "A (∥ b)", "relative_intensity": 0, "raman_active": true, "kinetic_energy": "O 73%, C 21%"}, {"frequency_cm-1": 152, "symmetry": "B (⊥ b)", "relative_intensity": 0, "raman_active": true, "kinetic_energy": "O 74%, C 16%"}, {"frequency_cm-1": 156, "symmetry": "A (∥ b)", "relative_intensity": 0, "raman_active": true, "kinetic_energy": "O 54%, C 24%"}, {"frequency_cm-1": 169, "symmetry": "B (⊥ b)", "relative_intensity": 0, "raman_active": true, "kinetic_energy": "O 80%"}, {"frequency_cm-1": 171, "symmetry": "A (∥ b)", "relative_intensity": 0, "raman_active": true, "kinetic_energy": "O 69%"}, {"frequency_cm-1": 184, "symmetry": "A (∥ b)", "relative_intensity": 0, "raman_active": true, "kinetic_energy": "O 69%, C 16%", "motion": "bends C₄H₅O₆ groups"}, {"frequency_cm-1": 186, "symmetry": "A (∥ b)", "relative_intensity": 0, "raman_active": true, "kinetic_energy": "O 61%, C 19%"}, {"frequency_cm-1": 187, "symmetry": "B (⊥ b)", "relative_intensity": 0, "raman_active": true, "kinetic_energy": "O 64%, C 16%"}, {"frequency_cm-1": 193, "symmetry": "B (⊥ b)", "relative_intensity": 1, "raman_active": true, "kinetic_energy": "O 57%, N 16%"}, {"frequency_cm-1": 216, "symmetry": "A (∥ b)", "relative_intensity": 2, "raman_active": true, "kinetic_energy": "O 71%"}, {"frequency_cm-1": 216, "symmetry": "B (⊥ b)", "relative_intensity": 0, "raman_active": true, "kinetic_energy": "O 77%"}, {"frequency_cm-1": 231, "symmetry": "A (∥ b)", "relative_intensity": 0, "raman_active": true, "kinetic_energy": "O 67%"}, {"frequency_cm-1": 239, "symmetry": "B (⊥ b)", "relative_intensity": 0, "raman_active": true, "kinetic_energy": "O 73%"}, {"frequency_cm-1": 246, "symmetry": "A (∥ b)", "relative_intensity": 0, "raman_active": true, "kinetic_energy": "O 50%, N 21%"}, {"frequency_cm-1": 256, "symmetry": "B (⊥ b)", "relative_intensity": 0, "raman_active": true, "kinetic_energy": "O 56%, N 20%"}, {"frequency_cm-1": 262, "symmetry": "B (⊥ b)", "relative_intensity": 1, "raman_active": true, "kinetic_energy": "O 72%"}, {"frequency_cm-1": 266, "symmetry": "A (∥ b)", "relative_intensity": 1, "raman_active": true, "kinetic_energy": "O 34%, N 32%, H 26%"}, {"frequency_cm-1": 278, "symmetry": "A (∥ b)", "relative_intensity": 0, "raman_active": true, "kinetic_energy": "O 83%"}, {"frequency_cm-1": 286, "symmetry": "B (⊥ b)", "relative_intensity": 2, "raman_active": true, "kinetic_energy": "N 37%, O 35%, H 19%"}, {"frequency_cm-1": 288, "symmetry": "A (∥ b)", "relative_intensity": 0, "raman_active": true, "kinetic_energy": "O 80%", "motion": "bends C₄H₅O₆ groups"}, {"frequency_cm-1": 294, "symmetry": "B (⊥ b)", "relative_intensity": 3, "raman_active": true, "kinetic_energy": "O 71%", "motion": "bends C₄H₅O₆ groups"}, {"frequency_cm-1": 327, "symmetry": "A (∥ b)", "relative_intensity": 3, "raman_active": true, "kinetic_energy": "O 78%", "motion": "bends C₄H₅O₆ groups"}, {"frequency_cm-1": 328, "symmetry": "B (⊥ b)", "relative_intensity": 0, "raman_active": true, "kinetic_energy": "O 83%", "motion": "bends C₄H₅O₆ groups"}, {"frequency_cm-1": 360, "symmetry": "A (∥ b)", "relative_intensity": 0, "raman_active": true, "kinetic_energy": "O 44%, H 31%", "motion": "bends C₂H₈ON groups"}, {"frequency_cm-1": 368, "symmetry": "B (⊥ b)", "relative_intensity": 1, "raman_active": true, "kinetic_energy": "O 85%", "motion": "bends C₄H₅O₆ groups"}, {"frequency_cm-1": 369, "symmetry": "B (⊥ b)", "relative_intensity": 0, "raman_active": true, "kinetic_energy": "O 36%, H 34%, N 16%", "motion": "bends C₂H₈ON groups"}, {"frequency_cm-1": 371, "symmetry": "A (∥ b)", "relative_intensity": 2, "raman_active": true, "kinetic_energy": "O 80%", "motion": "bends C₄H₅O₆ groups"}, {"frequency_cm-1": 408, "symmetry": "A (∥ b)", "relative_intensity": 6, "raman_active": true, "kinetic_energy": "O 74%", "motion": "bends C₄H₅O₆ groups"}, {"frequency_cm-1": 415, "symmetry": "B (⊥ b)", "relative_intensity": 0, "raman_active": true, "kinetic_energy": "O 71%", "motion": "bends C₄H₅O₆ groups"}, {"frequency_cm-1": 466, "symmetry": "B (⊥ b)", "relative_intensity": 0, "raman_active": true, "kinetic_energy": "H 85%", "motion": "bends C₂H₈ON groups"}, {"frequency_cm-1": 479, "symmetry": "A (∥ b)", "relative_intensity": 0, "raman_active": true, "kinetic_energy": "H 93%", "motion": "bends C₂H₈ON groups"}, {"frequency_cm-1": 503, "symmetry": "A (∥ b)", "relative_intensity": 2, "raman_active": true, "kinetic_energy": "O 59%, C 26%", "motion": "bends C₄H₅O₆ groups"}, {"frequency_cm-1": 511, "symmetry": "B (⊥ b)", "relative_intensity": 0, "raman_active": true, "kinetic_energy": "O 63%, C 26%", "motion": "bends C₄H₅O₆ groups"}, {"frequency_cm-1": 525, "symmetry": "B (⊥ b)", "relative_intensity": 0, "raman_active": true, "kinetic_energy": "H 38%, C 33%, O 22%", "motion": "bends C₂H₈ON groups"}, {"frequency_cm-1": 525, "symmetry": "A (∥ b)", "relative_intensity": 0, "raman_active": true, "kinetic_energy": "H 34%, C 33%, O 28%", "motion": "bends C₂H₈ON groups"}, {"frequency_cm-1": 557, "symmetry": "B (⊥ b)", "relative_intensity": 0, "raman_active": true, "kinetic_energy": "O 69%, C 25%", "motion": "bends C₄H₅O₆ groups"}, {"frequency_cm-1": 559, "symmetry": "A (∥ b)", "relative_intensity": 3, "raman_active": true, "kinetic_energy": "O 70%, C 24%", "motion": "bends C₄H₅O₆ groups"}, {"frequency_cm-1": 598, "symmetry": "A (∥ b)", "relative_intensity": 5, "raman_active": true, "kinetic_energy": "C 49%, O 44%", "motion": "bends C₄H₅O₆ groups"}, {"frequency_cm-1": 599, "symmetry": "B (⊥ b)", "relative_intensity": 0, "raman_active": true, "kinetic_energy": "C 48%, O 48%", "motion": "bends C₄H₅O₆ groups"}, {"frequency_cm-1": 633, "symmetry": "B (⊥ b)", "relative_intensity": 0, "raman_active": true, "kinetic_energy": "C 64%, O 26%", "motion": "bends C₄H₅O₆ groups"}, {"frequency_cm-1": 634, "symmetry": "A (∥ b)", "relative_intensity": 0, "raman_active": true, "kinetic_energy": "C 64%, O 27%", "motion": "bends C₄H₅O₆ groups"}, {"frequency_cm-1": 665, "symmetry": "B (⊥ b)", "relative_intensity": 2, "raman_active": true, "kinetic_energy": "H 93%", "motion": "bends C₄H₅O₆ groups"}, {"frequency_cm-1": 665, "symmetry": "A (∥ b)", "relative_intensity": 0, "raman_active": true, "kinetic_energy": "H 90%", "motion": "bends C₄H₅O₆ groups"}, {"frequency_cm-1": 702, "symmetry": "A (∥ b)", "relative_intensity": 0, "raman_active": true, "kinetic_energy": "O 49%, C 38%", "motion": "bends C₄H₅O₆ groups"}, {"frequency_cm-1": 705, "symmetry": "B (⊥ b)", "relative_intensity": 0, "raman_active": true, "kinetic_energy": "O 49%, C 38%", "motion": "bends C₄H₅O₆ groups"}, {"frequency_cm-1": 749, "symmetry": "A (∥ b)", "relative_intensity": 0, "raman_active": true, "kinetic_energy": "H 93%", "motion": "turns H₂O groups"}, {"frequency_cm-1": 750, "symmetry": "B (⊥ b)", "relative_intensity": 1, "raman_active": true, "kinetic_energy": "H 93%", "motion": "turns H₂O groups"}, {"frequency_cm-1": 804, "symmetry": "A (∥ b)", "relative_intensity": 0, "raman_active": true, "kinetic_energy": "O 53%, C 39%", "motion": "bends C₄H₅O₆ groups"}, {"frequency_cm-1": 805, "symmetry": "B (⊥ b)", "relative_intensity": 0, "raman_active": true, "kinetic_energy": "O 55%, C 39%", "motion": "bends C₄H₅O₆ groups"}, {"frequency_cm-1": 817, "symmetry": "B (⊥ b)", "relative_intensity": 2, "raman_active": true, "kinetic_energy": "H 71%, C 20%"}, {"frequency_cm-1": 821, "symmetry": "A (∥ b)", "relative_intensity": 2, "raman_active": true, "kinetic_energy": "H 72%, C 17%"}, {"frequency_cm-1": 832, "symmetry": "B (⊥ b)", "relative_intensity": 0, "raman_active": true, "kinetic_energy": "H 50%, C 33%", "motion": "bends C₂H₈ON groups"}, {"frequency_cm-1": 836, "symmetry": "A (∥ b)", "relative_intensity": 0, "raman_active": true, "kinetic_energy": "H 46%, C 36%, O 15%"}, {"frequency_cm-1": 852, "symmetry": "B (⊥ b)", "relative_intensity": 3, "raman_active": true, "kinetic_energy": "C 42%, H 35%, O 22%", "motion": "bends C₄H₅O₆ groups"}, {"frequency_cm-1": 852, "symmetry": "A (∥ b)", "relative_intensity": 1, "raman_active": true, "kinetic_energy": "C 43%, H 37%, O 19%", "motion": "bends C₄H₅O₆ groups"}, {"frequency_cm-1": 876, "symmetry": "A (∥ b)", "relative_intensity": 0, "raman_active": true, "kinetic_energy": "H 75%", "motion": "bends C₂H₈ON groups"}, {"frequency_cm-1": 877, "symmetry": "B (⊥ b)", "relative_intensity": 0, "raman_active": true, "kinetic_energy": "H 64%, C 22%", "motion": "bends C₂H₈ON groups"}, {"frequency_cm-1": 882, "symmetry": "A (∥ b)", "relative_intensity": 0, "raman_active": true, "kinetic_energy": "H 56%, C 26%", "motion": "bends C₂H₈ON groups"}, {"frequency_cm-1": 885, "symmetry": "B (⊥ b)", "relative_intensity": 2, "raman_active": true, "kinetic_energy": "H 71%, C 16%", "motion": "bends C₂H₈ON groups"}, {"frequency_cm-1": 898, "symmetry": "A (∥ b)", "relative_intensity": 0, "raman_active": true, "kinetic_energy": "C 54%, H 24%, O 22%"}, {"frequency_cm-1": 898, "symmetry": "B (⊥ b)", "relative_intensity": 0, "raman_active": true, "kinetic_energy": "C 52%, H 29%, O 19%"}, {"frequency_cm-1": 904, "symmetry": "A (∥ b)", "relative_intensity": 0, "raman_active": true, "kinetic_energy": "C 42%, H 29%, O 28%"}, {"frequency_cm-1": 910, "symmetry": "B (⊥ b)", "relative_intensity": 0, "raman_active": true, "kinetic_energy": "C 50%, O 29%, H 21%", "motion": "stretches C–C"}, {"frequency_cm-1": 924, "symmetry": "B (⊥ b)", "relative_intensity": 4, "raman_active": true, "kinetic_energy": "H 82%"}, {"frequency_cm-1": 927, "symmetry": "A (∥ b)", "relative_intensity": 5, "raman_active": true, "kinetic_energy": "H 79%", "motion": "turns H₂O groups"}, {"frequency_cm-1": 957, "symmetry": "A (∥ b)", "relative_intensity": 0, "raman_active": true, "kinetic_energy": "H 89%"}, {"frequency_cm-1": 959, "symmetry": "B (⊥ b)", "relative_intensity": 5, "raman_active": true, "kinetic_energy": "H 91%", "motion": "turns H₂O groups"}, {"frequency_cm-1": 998, "symmetry": "A (∥ b)", "relative_intensity": 0, "raman_active": true, "kinetic_energy": "C 48%, H 31%, O 21%"}, {"frequency_cm-1": 1000, "symmetry": "B (⊥ b)", "relative_intensity": 0, "raman_active": true, "kinetic_energy": "C 50%, H 30%, O 20%"}, {"frequency_cm-1": 1006, "symmetry": "A (∥ b)", "relative_intensity": 0, "raman_active": true, "kinetic_energy": "H 69%, C 24%", "motion": "bends C₂H₈ON groups"}, {"frequency_cm-1": 1012, "symmetry": "B (⊥ b)", "relative_intensity": 3, "raman_active": true, "kinetic_energy": "H 47%, C 33%, O 16%"}, {"frequency_cm-1": 1017, "symmetry": "B (⊥ b)", "relative_intensity": 2, "raman_active": true, "kinetic_energy": "H 60%, C 28%", "motion": "bends C₂H₈ON groups"}, {"frequency_cm-1": 1025, "symmetry": "A (∥ b)", "relative_intensity": 1, "raman_active": true, "kinetic_energy": "H 37%, C 37%, O 18%"}, {"frequency_cm-1": 1078, "symmetry": "B (⊥ b)", "relative_intensity": 2, "raman_active": true, "kinetic_energy": "C 57%, H 21%"}, {"frequency_cm-1": 1079, "symmetry": "A (∥ b)", "relative_intensity": 1, "raman_active": true, "kinetic_energy": "C 57%, H 21%"}, {"frequency_cm-1": 1097, "symmetry": "A (∥ b)", "relative_intensity": 2, "raman_active": true, "kinetic_energy": "C 54%, O 31%, H 15%", "motion": "stretches C–O"}, {"frequency_cm-1": 1098, "symmetry": "B (⊥ b)", "relative_intensity": 3, "raman_active": true, "kinetic_energy": "C 56%, O 31%", "motion": "stretches C–O"}, {"frequency_cm-1": 1137, "symmetry": "A (∥ b)", "relative_intensity": 0, "raman_active": true, "kinetic_energy": "C 53%, H 24%, O 21%", "motion": "stretches C–O"}, {"frequency_cm-1": 1139, "symmetry": "B (⊥ b)", "relative_intensity": 6, "raman_active": true, "kinetic_energy": "C 64%, O 25%", "motion": "stretches C–O"}, {"frequency_cm-1": 1157, "symmetry": "B (⊥ b)", "relative_intensity": 0, "raman_active": true, "kinetic_energy": "H 76%, C 18%", "motion": "bends C₂H₈ON groups"}, {"frequency_cm-1": 1159, "symmetry": "A (∥ b)", "relative_intensity": 0, "raman_active": true, "kinetic_energy": "H 60%, C 29%", "motion": "bends C₂H₈ON groups"}, {"frequency_cm-1": 1178, "symmetry": "A (∥ b)", "relative_intensity": 2, "raman_active": true, "kinetic_energy": "H 75%, C 16%", "motion": "bends C₂H₈ON groups"}, {"frequency_cm-1": 1183, "symmetry": "B (⊥ b)", "relative_intensity": 0, "raman_active": true, "kinetic_energy": "H 72%, C 18%", "motion": "bends C₂H₈ON groups"}, {"frequency_cm-1": 1238, "symmetry": "B (⊥ b)", "relative_intensity": 0, "raman_active": true, "kinetic_energy": "H 82%", "motion": "bends C₄H₅O₆ groups"}, {"frequency_cm-1": 1241, "symmetry": "A (∥ b)", "relative_intensity": 14, "raman_active": true, "kinetic_energy": "H 61%, C 29%", "motion": "bends C₄H₅O₆ groups"}, {"frequency_cm-1": 1250, "symmetry": "B (⊥ b)", "relative_intensity": 1, "raman_active": true, "kinetic_energy": "H 66%, C 27%", "motion": "bends C₄H₅O₆ groups"}, {"frequency_cm-1": 1251, "symmetry": "A (∥ b)", "relative_intensity": 0, "raman_active": true, "kinetic_energy": "H 83%", "motion": "bends C₄H₅O₆ groups"}, {"frequency_cm-1": 1259, "symmetry": "A (∥ b)", "relative_intensity": 6, "raman_active": true, "kinetic_energy": "H 80%, C 16%", "motion": "bends C₄H₅O₆ groups"}, {"frequency_cm-1": 1274, "symmetry": "B (⊥ b)", "relative_intensity": 2, "raman_active": true, "kinetic_energy": "H 80%, C 15%", "motion": "bends C₄H₅O₆ groups"}, {"frequency_cm-1": 1297, "symmetry": "B (⊥ b)", "relative_intensity": 9, "raman_active": true, "kinetic_energy": "H 38%, C 34%, O 28%"}, {"frequency_cm-1": 1303, "symmetry": "A (∥ b)", "relative_intensity": 14, "raman_active": true, "kinetic_energy": "H 66%, C 21%", "motion": "bends C₂H₈ON groups"}, {"frequency_cm-1": 1307, "symmetry": "A (∥ b)", "relative_intensity": 36, "raman_active": true, "kinetic_energy": "H 43%, C 33%, O 23%"}, {"frequency_cm-1": 1309, "symmetry": "B (⊥ b)", "relative_intensity": 2, "raman_active": true, "kinetic_energy": "H 78%, C 16%", "motion": "bends C₂H₈ON groups"}, {"frequency_cm-1": 1331, "symmetry": "A (∥ b)", "relative_intensity": 0, "raman_active": true, "kinetic_energy": "H 78%, C 16%", "motion": "bends C₄H₅O₆ groups"}, {"frequency_cm-1": 1333, "symmetry": "B (⊥ b)", "relative_intensity": 0, "raman_active": true, "kinetic_energy": "H 73%, C 19%", "motion": "bends C₄H₅O₆ groups"}, {"frequency_cm-1": 1344, "symmetry": "B (⊥ b)", "relative_intensity": 0, "raman_active": true, "kinetic_energy": "H 82%", "motion": "bends C₂H₈ON groups"}, {"frequency_cm-1": 1345, "symmetry": "A (∥ b)", "relative_intensity": 0, "raman_active": true, "kinetic_energy": "H 84%", "motion": "bends C₂H₈ON groups"}, {"frequency_cm-1": 1361, "symmetry": "A (∥ b)", "relative_intensity": 0, "raman_active": true, "kinetic_energy": "H 78%, C 15%"}, {"frequency_cm-1": 1362, "symmetry": "B (⊥ b)", "relative_intensity": 1, "raman_active": true, "kinetic_energy": "H 78%, C 16%", "motion": "bends C₄H₅O₆ groups"}, {"frequency_cm-1": 1389, "symmetry": "B (⊥ b)", "relative_intensity": 0, "raman_active": true, "kinetic_energy": "H 79%, C 19%", "motion": "bends C₂H₈ON groups"}, {"frequency_cm-1": 1390, "symmetry": "A (∥ b)", "relative_intensity": 0, "raman_active": true, "kinetic_energy": "H 80%, C 18%", "motion": "bends C₂H₈ON groups"}, {"frequency_cm-1": 1401, "symmetry": "A (∥ b)", "relative_intensity": 1, "raman_active": true, "kinetic_energy": "C 55%, O 24%, H 21%", "motion": "stretches C–O"}, {"frequency_cm-1": 1404, "symmetry": "B (⊥ b)", "relative_intensity": 0, "raman_active": true, "kinetic_energy": "C 50%, H 28%, O 22%", "motion": "stretches C–O"}, {"frequency_cm-1": 1415, "symmetry": "A (∥ b)", "relative_intensity": 0, "raman_active": true, "kinetic_energy": "H 69%, C 28%", "motion": "bends C₂H₈ON groups"}, {"frequency_cm-1": 1419, "symmetry": "B (⊥ b)", "relative_intensity": 0, "raman_active": true, "kinetic_energy": "H 63%, C 31%", "motion": "bends C₂H₈ON groups"}, {"frequency_cm-1": 1448, "symmetry": "A (∥ b)", "relative_intensity": 0, "raman_active": true, "kinetic_energy": "H 86%", "motion": "bends C₂H₈ON groups"}, {"frequency_cm-1": 1450, "symmetry": "B (⊥ b)", "relative_intensity": 2, "raman_active": true, "kinetic_energy": "H 83%"}, {"frequency_cm-1": 1470, "symmetry": "A (∥ b)", "relative_intensity": 0, "raman_active": true, "kinetic_energy": "H 84%"}, {"frequency_cm-1": 1470, "symmetry": "B (⊥ b)", "relative_intensity": 1, "raman_active": true, "kinetic_energy": "H 86%", "motion": "bends C₂H₈ON groups"}, {"frequency_cm-1": 1483, "symmetry": "A (∥ b)", "relative_intensity": 0, "raman_active": true, "kinetic_energy": "H 86%", "motion": "bends C₂H₈ON groups"}, {"frequency_cm-1": 1484, "symmetry": "B (⊥ b)", "relative_intensity": 0, "raman_active": true, "kinetic_energy": "H 88%", "motion": "bends C₂H₈ON groups"}, {"frequency_cm-1": 1491, "symmetry": "B (⊥ b)", "relative_intensity": 5, "raman_active": true, "kinetic_energy": "H 80%", "motion": "bends C₄H₅O₆ groups"}, {"frequency_cm-1": 1495, "symmetry": "A (∥ b)", "relative_intensity": 3, "raman_active": true, "kinetic_energy": "H 83%", "motion": "bends C₄H₅O₆ groups"}, {"frequency_cm-1": 1501, "symmetry": "B (⊥ b)", "relative_intensity": 1, "raman_active": true, "kinetic_energy": "H 90%", "motion": "bends C₂H₈ON groups"}, {"frequency_cm-1": 1503, "symmetry": "A (∥ b)", "relative_intensity": 0, "raman_active": true, "kinetic_energy": "H 92%", "motion": "bends C₂H₈ON groups"}, {"frequency_cm-1": 1511, "symmetry": "A (∥ b)", "relative_intensity": 1, "raman_active": true, "kinetic_energy": "H 68%, C 22%", "motion": "bends C₄H₅O₆ groups"}, {"frequency_cm-1": 1512, "symmetry": "B (⊥ b)", "relative_intensity": 2, "raman_active": true, "kinetic_energy": "H 66%, C 23%", "motion": "bends C₄H₅O₆ groups"}, {"frequency_cm-1": 1551, "symmetry": "A (∥ b)", "relative_intensity": 14, "raman_active": true, "kinetic_energy": "H 53%, C 29%"}, {"frequency_cm-1": 1564, "symmetry": "B (⊥ b)", "relative_intensity": 22, "raman_active": true, "kinetic_energy": "C 43%, H 35%, O 19%", "motion": "stretches C–O"}, {"frequency_cm-1": 1572, "symmetry": "A (∥ b)", "relative_intensity": 7, "raman_active": true, "kinetic_energy": "H 65%, C 18%", "motion": "bends C₂H₈ON groups"}, {"frequency_cm-1": 1579, "symmetry": "B (⊥ b)", "relative_intensity": 8, "raman_active": true, "kinetic_energy": "H 81%", "motion": "bends C₂H₈ON groups"}, {"frequency_cm-1": 1645, "symmetry": "A (∥ b)", "relative_intensity": 0, "raman_active": true, "kinetic_energy": "H 63%, C 24%", "motion": "bends C₂H₈ON groups"}, {"frequency_cm-1": 1657, "symmetry": "B (⊥ b)", "relative_intensity": 3, "raman_active": true, "kinetic_energy": "H 57%, C 29%"}, {"frequency_cm-1": 1666, "symmetry": "A (∥ b)", "relative_intensity": 0, "raman_active": true, "kinetic_energy": "H 70%, C 19%"}, {"frequency_cm-1": 1667, "symmetry": "B (⊥ b)", "relative_intensity": 3, "raman_active": true, "kinetic_energy": "H 85%", "motion": "bends C₂H₈ON groups"}, {"frequency_cm-1": 1676, "symmetry": "A (∥ b)", "relative_intensity": 0, "raman_active": true, "kinetic_energy": "H 95%", "motion": "bends H₂O groups"}, {"frequency_cm-1": 1678, "symmetry": "B (⊥ b)", "relative_intensity": 4, "raman_active": true, "kinetic_energy": "H 73%, C 17%"}, {"frequency_cm-1": 1682, "symmetry": "B (⊥ b)", "relative_intensity": 0, "raman_active": true, "kinetic_energy": "H 75%"}, {"frequency_cm-1": 1686, "symmetry": "A (∥ b)", "relative_intensity": 4, "raman_active": true, "kinetic_energy": "H 59%, C 27%"}, {"frequency_cm-1": 1947, "symmetry": "A (∥ b)", "relative_intensity": 100, "raman_active": true, "kinetic_energy": "H 68%, C 19%", "motion": "stretches O–H"}, {"frequency_cm-1": 1960, "symmetry": "B (⊥ b)", "relative_intensity": 12, "raman_active": true, "kinetic_energy": "H 70%, C 17%", "motion": "stretches O–H"}, {"frequency_cm-1": 2981, "symmetry": "A (∥ b)", "relative_intensity": 0, "raman_active": true, "kinetic_energy": "H 93%", "motion": "stretches C–H"}, {"frequency_cm-1": 2981, "symmetry": "B (⊥ b)", "relative_intensity": 1, "raman_active": true, "kinetic_energy": "H 93%", "motion": "stretches C–H"}, {"frequency_cm-1": 3010, "symmetry": "A (∥ b)", "relative_intensity": 0, "raman_active": true, "kinetic_energy": "H 94%", "motion": "stretches C–H"}, {"frequency_cm-1": 3011, "symmetry": "B (⊥ b)", "relative_intensity": 2, "raman_active": true, "kinetic_energy": "H 94%", "motion": "stretches C–H"}, {"frequency_cm-1": 3033, "symmetry": "A (∥ b)", "relative_intensity": 12, "raman_active": true, "kinetic_energy": "H 93%"}, {"frequency_cm-1": 3040, "symmetry": "B (⊥ b)", "relative_intensity": 9, "raman_active": true, "kinetic_energy": "H 93%", "motion": "stretches C–H"}, {"frequency_cm-1": 3049, "symmetry": "B (⊥ b)", "relative_intensity": 44, "raman_active": true, "kinetic_energy": "H 93%", "motion": "stretches O–H"}, {"frequency_cm-1": 3050, "symmetry": "A (∥ b)", "relative_intensity": 10, "raman_active": true, "kinetic_energy": "H 93%"}, {"frequency_cm-1": 3087, "symmetry": "A (∥ b)", "relative_intensity": 0, "raman_active": true, "kinetic_energy": "H 94%", "motion": "stretches C–H symmetrically"}, {"frequency_cm-1": 3088, "symmetry": "B (⊥ b)", "relative_intensity": 6, "raman_active": true, "kinetic_energy": "H 94%", "motion": "stretches C–H"}, {"frequency_cm-1": 3096, "symmetry": "A (∥ b)", "relative_intensity": 0, "raman_active": true, "kinetic_energy": "H 91%", "motion": "stretches C–H antisymmetrically"}, {"frequency_cm-1": 3099, "symmetry": "B (⊥ b)", "relative_intensity": 5, "raman_active": true, "kinetic_energy": "H 92%", "motion": "stretches C–H"}, {"frequency_cm-1": 3109, "symmetry": "A (∥ b)", "relative_intensity": 0, "raman_active": true, "kinetic_energy": "H 93%"}, {"frequency_cm-1": 3116, "symmetry": "B (⊥ b)", "relative_intensity": 36, "raman_active": true, "kinetic_energy": "H 94%", "motion": "stretches N–H"}, {"frequency_cm-1": 3158, "symmetry": "A (∥ b)", "relative_intensity": 0, "raman_active": true, "kinetic_energy": "H 91%", "motion": "stretches C–H antisymmetrically"}, {"frequency_cm-1": 3158, "symmetry": "B (⊥ b)", "relative_intensity": 0, "raman_active": true, "kinetic_energy": "H 90%", "motion": "stretches C–H antisymmetrically"}, {"frequency_cm-1": 3186, "symmetry": "A (∥ b)", "relative_intensity": 19, "raman_active": true, "kinetic_energy": "H 94%", "motion": "stretches N–H"}, {"frequency_cm-1": 3197, "symmetry": "B (⊥ b)", "relative_intensity": 25, "raman_active": true, "kinetic_energy": "H 93%", "motion": "stretches N–H"}, {"frequency_cm-1": 3211, "symmetry": "A (∥ b)", "relative_intensity": 40, "raman_active": true, "kinetic_energy": "H 92%", "motion": "stretches O–H antisymmetrically"}, {"frequency_cm-1": 3219, "symmetry": "B (⊥ b)", "relative_intensity": 10, "raman_active": true, "kinetic_energy": "H 92%", "motion": "stretches O–H antisymmetrically"}, {"frequency_cm-1": 3232, "symmetry": "A (∥ b)", "relative_intensity": 0, "raman_active": true, "kinetic_energy": "H 94%", "motion": "stretches O–H"}, {"frequency_cm-1": 3235, "symmetry": "B (⊥ b)", "relative_intensity": 29, "raman_active": true, "kinetic_energy": "H 95%", "motion": "stretches O–H"}, {"frequency_cm-1": 3288, "symmetry": "A (∥ b)", "relative_intensity": 23, "raman_active": true, "kinetic_energy": "H 93%", "motion": "stretches N–H"}, {"frequency_cm-1": 3295, "symmetry": "B (⊥ b)", "relative_intensity": 14, "raman_active": true, "kinetic_energy": "H 92%", "motion": "stretches N–H antisymmetrically"}, {"frequency_cm-1": 3324, "symmetry": "B (⊥ b)", "relative_intensity": 42, "raman_active": true, "kinetic_energy": "H 93%", "motion": "stretches O–H"}, {"frequency_cm-1": 3324, "symmetry": "A (∥ b)", "relative_intensity": 0, "raman_active": true, "kinetic_energy": "H 94%", "motion": "stretches O–H"}, {"frequency_cm-1": 3421, "symmetry": "A (∥ b)", "relative_intensity": 2, "raman_active": true, "kinetic_energy": "H 94%", "motion": "stretches O–H"}, {"frequency_cm-1": 3425, "symmetry": "B (⊥ b)", "relative_intensity": 14, "raman_active": true, "kinetic_energy": "H 94%", "motion": "stretches O–H"}]}, "ground_state": {"method": "r²SCAN+rVV10", "program": "dft", "energy_above_hull_meV_per_atom": 132, "magnetic_order": "none"}, "notes_on_the_results": {"notes": ["The Born charges, as means over directions and each element's atoms, are 0.81 for C, 0.40 for H, −1.28 for O and −0.71 for N. A line's dipole needn't follow from the mean Born charges, since their principal values run from −0.11 to 2.83 for C, from −0.16 to 2.57 for H and from −2.70 to −0.50 for O.", "A proton lies in a short hydrogen bond, which harmonic vibrations describe poorly.", "The remaining notes are on the crystal's structure and ground state.", "Its volume ends 5% smaller than in the measured structure from which it began. The calculation leaves out thermal and zero-point expansion."]}, "run_times": {"this_property": ["r²SCAN+rVV10 finite-difference Γ-point phonons with their ground state (60 atoms, 3×3×3 k-mesh): 31 min on 16 vCPUs (Intel Xeon).", "r²SCAN DFPT permittivity and Born charges with their ground state (60 atoms, 3×3×3 k-mesh, further k-points of its own for the field's response): 32 s on 16 vCPUs (Intel Xeon).", "Together these used 8.5 vCPU-hours."]}}